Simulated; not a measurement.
{"material": "amorphous Si₆₄C₂₉O₇ at 2.610 g/cm³", "family": "covalent amorphous films", "design": {"base": "Si", "second": "O", "second_percent": 7, "third": "C", "third_percent": 29, "fourth": null, "fourth_percent": 0, "packing": 105}, "nominal_atomic_percent": {"C": 29.0, "O": 7.0, "Si": 64.0}, "method": "One cell of this glass, which learned potentials quenched from the melt and DFT then relaxed. One cell's values scatter about the glass's. Springs hindered gas molecules from forming while it was hot, and O from bonding to C or H. The density is an input. So fast a quench leaves far more dangling bonds than a real film has, and the composition may really crystallise or unmix. VASP then calculated the cells in r²SCAN+rVV10 at one k-point, without spin. A cell counts as relaxed if no force is over 0.15 eV/Å. A learned potential proposes how the ions follow a strain or a field, and directions in which it slides are pinned. That can leave one cell's modulus a fifth too high. The moduli are Voigt's averages, an upper bound. Neighbours are counted within 0.4 Å of the sum of their covalent radii but not across four-membered rings, and their means are over the atoms other than hydrogen. The mean bond length averages each kind of bond's median, and leaves out bonds to hydrogen. The formation energy is from the elements' crystals and molecules, whose runs had their own cutoff and k-meshes, with no correction. The electrons' responses are plain r²SCAN's. The spectrum is of independent electrons on a finer mesh, with the empty bands raised by HSE06's shift. The index is at 633 nm, from ε∞ in a finite field, with that spectrum's dispersion. A defect's absorption can pull a cell's index below √ε∞.", "check_against_measurements": {"summary": "Against measurements on deposited films, at their measured densities, this method's mean error, and its root-mean-square error in a change, were: Young's modulus 15% high and 31% (9 cases, and 4 with no value); index 31% high and 76% (10 cases, and 7 with no value); dielectric constant κ 4% low and 23% (13 cases, and 1 with no value). Over amorphous materials of all sorts, they were 1% high and 2% for 50 bond lengths, and 1% high and 13% for 53 coordination numbers. The index did no better than predicting no change. No formation energy or thermal conductivity was compared.", "properties": {"Young's modulus": {"bar": "missed, with an error in a change of 31%, against a bar of 22% and 143% for predicting no change", "least_change_taken_as_resolved": "37%"}, "dielectric constant κ": {"bar": "missed, with an error in a change of 23%, against a bar of 15% and 40% for predicting no change", "least_change_taken_as_resolved": "27%"}, "mean bond length": {"bar": "missed, with an error in a change of 2.7% among films, against a bar of 2% and 22% for predicting no change", "least_change_taken_as_resolved": "4%"}, "mean coordination number": {"bar": "missed, with an error in a change of 13% (15% among films), against a bar of 10% and 69% for predicting no change", "least_change_taken_as_resolved": "17%"}}, "failed": {"refractive index": "an error in a change of 76%, against a bar of 3.5% and 18% for predicting no change"}}, "atoms_in_the_cell": {"C": 29, "O": 7, "Si": 64}, "density_g_per_cm3": 2.61, "youngs_modulus_gpa": 180.026, "mean_coordination": 3.8, "mean_bond_length_angstrom": 2.053, "formation_energy_ev_per_atom": -0.095, "pressure_gpa": -5.567, "bulk_modulus_gpa": 101.685, "shear_modulus_gpa": 74.704, "hse06_gap_between_levels_at_gamma_ev": 0.179, "failures": ["It gave no response to a field. Its gap in r²SCAN is under 0.25 eV, which is too narrow for a finite field."], "structure_from_the_learned_potential": {"cubic_cell_side_angstrom": 11.283, "positions_angstrom": {"C": [[2.341, 8.3, 6.814], [7.099, 7.599, 2.88], [9.527, 2.092, 5.231], [5.255, 10.283, 2.27], [2.674, 9.762, 0.513], [4.504, 0.929, 4.749], [3.532, 5.766, 5.783], [0.168, 10.686, 2.398], [2.769, 1.05, 2.271], [6.65, 3.032, 5.114], [1.394, 1.065, 4.989], [5.136, 5.02, 3.245], [9.057, 11.03, 9.848], [8.211, 7.047, 8.081], [9.427, 5.215, 5.775], [2.513, 9.444, 3.714], [5.01, 7.484, 7.915], [5.155, 8.578, 4.994], [10.641, 5.589, 2.86], [7.005, 0.016, 4.721], [0.767, 7.733, 1.832], [4.15, 7.633, 2.003], [0.004, 9.631, 5.522], [6.834, 9.855, 7.579], [6.594, 6.02, 5.688], [2.471, 5.717, 2.756], [7.848, 4.477, 3.317], [5.849, 2.016, 2.142], [8.359, 8.564, 5.399]], "O": [[11.186, 9.541, 11.049], [0.744, 6.403, 5.277], [0.067, 2.208, 2.908], [0.456, 1.594, 0.456], [8.789, 5.122, 10.447], [0.417, 3.838, 4.913], [3.08, 3.309, 4.193]], "Si": [[7.939, 7.164, 1.209], [9.487, 10.721, 2.475], [9.031, 5.056, 2.073], [8.822, 0.439, 4.533], [10.344, 7.403, 2.506], [6.351, 8.201, 10.889], [7.256, 2.158, 0.691], [1.137, 4.703, 10.726], [5.442, 8.528, 3.034], [0.851, 1.11, 1.953], [10.326, 0.989, 9.097], [5.726, 0.433, 3.372], [3.361, 8.384, 8.431], [10.164, 4.522, 7.436], [10.96, 5.295, 4.69], [5.048, 6.991, 6.06], [9.456, 2.287, 7.245], [3.457, 4.893, 4.113], [8.265, 0.054, 0.344], [3.897, 11.265, 6.307], [6.123, 10.353, 0.51], [2.564, 6.844, 10.067], [1.05, 5.016, 8.219], [9.579, 9.977, 5.858], [0.907, 5.77, 1.741], [1.937, 6.496, 6.446], [6.102, 1.356, 5.728], [4.425, 5.955, 8.91], [1.007, 11.02, 8.529], [4.891, 0.502, 10.237], [2.964, 1.679, 4.078], [6.74, 9.569, 5.652], [3.842, 8.198, 0.261], [0.933, 10.435, 4.203], [10.97, 2.682, 10.723], [4.946, 4.765, 10.85], [5.693, 0.075, 7.829], [6.649, 8.174, 8.51], [2.412, 7.684, 2.804], [7.404, 3.328, 8.219], [6.699, 5.937, 3.797], [2.904, 10.442, 9.968], [0.023, 2.279, 4.562], [9.688, 9.332, 10.418], [4.198, 5.761, 1.81], [8.242, 6.757, 6.196], [6.036, 2.696, 10.071], [0.868, 9.407, 1.069], [6.216, 3.486, 3.291], [8.615, 10.28, 8.099], [4.062, 1.812, 1.054], [3.39, 9.244, 5.391], [1.951, 1.074, 6.863], [3.097, 3.348, 10.604], [8.509, 5.31, 8.828], [8.987, 3.784, 0.201], [8.459, 3.668, 4.904], [6.225, 4.258, 6.425], [4.04, 4.491, 7.134], [2.479, 3.091, 8.145], [3.343, 10.489, 2.175], [8.625, 8.574, 3.524], [0.642, 9.105, 7.102], [9.77, 8.192, 8.381]]}}, "structure_relaxed_by_dft": {"cubic_cell_side_angstrom": 11.283, "positions_angstrom": {"C": [[2.34, 8.281, 6.817], [7.102, 7.616, 2.86], [9.525, 2.088, 5.242], [5.255, 10.285, 2.268], [2.706, 9.765, 0.507], [4.489, 0.927, 4.758], [3.526, 5.758, 5.769], [0.18, 10.679, 2.395], [2.758, 1.049, 2.275], [6.665, 3.025, 5.097], [1.387, 1.057, 4.991], [5.14, 5.024, 3.239], [9.041, 10.963, 9.913], [8.173, 7.051, 8.106], [9.415, 5.21, 5.764], [2.519, 9.435, 3.707], [4.974, 7.473, 7.922], [5.154, 8.572, 4.992], [10.649, 5.603, 2.867], [6.998, 0.009, 4.724], [0.777, 7.741, 1.825], [4.153, 7.625, 2.002], [11.278, 9.606, 5.514], [6.824, 9.856, 7.595], [6.588, 6.015, 5.693], [2.475, 5.705, 2.735], [7.858, 4.477, 3.302], [5.828, 2.015, 2.111], [8.358, 8.558, 5.412]], "O": [[11.247, 9.578, 11.025], [0.742, 6.398, 5.271], [0.05, 2.202, 2.914], [0.488, 1.605, 0.463], [8.837, 5.13, 10.446], [0.418, 3.831, 4.915], [3.091, 3.306, 4.176]], "Si": [[7.958, 7.25, 1.157], [9.497, 10.718, 2.484], [9.03, 5.095, 2.057], [8.82, 0.437, 4.546], [10.415, 7.429, 2.6], [6.291, 8.243, 10.886], [7.273, 2.182, 0.709], [1.105, 4.785, 10.674], [5.442, 8.533, 3.034], [0.849, 1.107, 1.965], [10.328, 0.945, 9.114], [5.709, 0.42, 3.378], [3.339, 8.394, 8.435], [10.15, 4.525, 7.427], [10.953, 5.287, 4.691], [5.042, 6.987, 6.058], [9.434, 2.266, 7.274], [3.457, 4.894, 4.1], [8.27, 0.089, 0.396], [3.894, 11.245, 6.31], [6.138, 10.379, 0.519], [2.499, 6.897, 10.078], [1.035, 4.953, 8.189], [9.576, 9.988, 5.866], [0.905, 5.765, 1.729], [1.934, 6.474, 6.438], [6.105, 1.363, 5.714], [4.349, 5.957, 8.919], [1.003, 10.995, 8.54], [4.9, 0.502, 10.21], [2.955, 1.681, 4.085], [6.737, 9.556, 5.659], [3.866, 8.184, 0.249], [0.936, 10.425, 4.205], [10.993, 2.658, 10.711], [4.93, 4.766, 10.829], [5.688, 0.091, 7.83], [6.604, 8.176, 8.515], [2.421, 7.67, 2.8], [7.402, 3.345, 8.217], [6.701, 5.942, 3.797], [2.913, 10.461, 9.975], [0.022, 2.273, 4.57], [9.757, 9.258, 10.438], [4.217, 5.762, 1.805], [8.232, 6.749, 6.207], [6.085, 2.744, 10.096], [0.907, 9.42, 1.064], [6.217, 3.493, 3.278], [8.618, 10.248, 8.115], [4.013, 1.887, 1.07], [3.391, 9.23, 5.387], [1.955, 1.042, 6.857], [3.044, 3.409, 10.606], [8.519, 5.316, 8.835], [9.038, 3.797, 0.189], [8.471, 3.673, 4.883], [6.215, 4.258, 6.407], [4.039, 4.476, 7.119], [2.488, 3.047, 8.112], [3.352, 10.488, 2.178], [8.616, 8.579, 3.534], [0.66, 9.099, 7.092], [9.779, 8.127, 8.398]]}}, "run_times": ["melt and quenches on learned NEPs in LAMMPS, and an anneal on PET-MAD-S 1.6, 6 runs (100 atoms): 3,267 to 4,605 s each on 4 vCPUs (AMD EPYC, Intel Xeon).", "r²SCAN+rVV10 relaxation in VASP, 6 runs (100 atoms): 281 to 550 s each on 16 vCPUs (AMD EPYC, Intel Xeon).", "r²SCAN response to a field in VASP, 3 runs (100 atoms): 1,074 to 1,686 s each on 16 vCPUs (AMD EPYC, Intel Xeon).", "r²SCAN+rVV10 force constants in VASP, 3 runs (100 atoms): 410 to 743 s each on 16 vCPUs (AMD EPYC, Intel Xeon).", "r²SCAN+rVV10 elastic constants in VASP, 6 runs (100 atoms): 646 to 1,112 s each on 16 vCPUs (AMD EPYC, Intel Xeon).", "HSE06 levels in VASP, 4 runs (100 atoms): 109 to 145 s each on 16 vCPUs (AMD EPYC, Intel Xeon).", "r²SCAN optical spectrum in VASP, 4 runs (100 atoms): 263 to 665 s each on 16 vCPUs (AMD EPYC, Intel Xeon).", "r²SCAN response to a field in VASP, with no result: 52 s on 16 vCPUs (AMD EPYC)."]}